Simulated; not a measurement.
{"formula": "Ag2GaAlO4", "space_group": "P-3m1", "property": "vacancy", "of": {"defect": "Ag vacancy", "charge": 0}, "method": {"name": "r²SCAN supercell, relaxed in a fixed cell", "program": "dft", "known_error": "In 25 pure metals the vacancy's energy was 0.3 eV from the measured one on average and up to 1.1 eV off, and five vacancies other than O's in compounds with a gap were 0.2 to 1.1 eV too low; no alloy or metallic compound was checked, and of magnetic compounds only two oxides, whose O vacancies were 0.3 and 0.9 eV too high."}, "notes": ["It is in a supercell of 96 atoms that repeats every 10.2 Å.", "In the compound the chemical potential of Ag is at most its element's, and wherever it is lower, the vacancy costs less by as much.", "Only the neutral defect was calculated, though in a crystal with a gap a charged one may cost less.", "The remaining notes are on the crystal's structure and ground state.", "r²SCAN puts Cu's and Ag's filled d levels too high, so such a compound's gap is typically 0.8 to 1.5 eV too narrow, and can close."], "caution": "Some of these results are doubtful; see the notes after them.", "values": {"formation_energy_with_its_atom_put_in_its_element_eV": 1.49, "the_same_with_no_atom_moved_eV": 1.8, "element_as": "fcc Ag (space group Fm-3m)", "change_of_net_moment_muB": null}, "structure": {"cell": {"a": 2.931, "c": 12.349}, "sites": [["Ag", "2d", "1/3", "2/3", 0.253], ["Ga", "1a", 0, 0, 0], ["Al", "1b", 0, 0, 0.5], ["O", "2d", "1/3", "2/3", 0.0827], ["O", "2d", "1/3", "2/3", 0.4238]], "relaxed_in": "r²SCAN", "starting_structure": "a calculated one from the Open Quantum Materials Database"}, "ground_state": {"method": "r²SCAN", "program": "dft", "energy_above_hull_meV_per_atom": 8, "magnetic_order": "none"}, "notes_on_the_results": {"notes": ["Relaxing moves the nearest atoms: 2 O by 0.02 Å outwards on average.", "It has no moment in this cell, where both spins share an odd number of electrons equally, though a lone vacancy would have at least one unpaired. The crystal's gap in r²SCAN is 1.49 eV, and the vacancy leaves 1.0 holes in the valence band or near it.", "Many real oxides, nitrides and halides trap a hole on one or two anions beside a cation's vacancy, and a functional without exact exchange tends to spread it. So such a vacancy's empty levels may lie much deeper in the gap, and nothing here shows that it is a shallow acceptor.", "A learned potential (PET-OMat) gave DFT its first guess, and found no other low minimum by pushing the atoms around this vacancy."]}, "run_times": {"this_property": ["The learned potential PET-OMat, relaxations of a supercell with a vacancy (95 atoms, 1 defect position): 59 s on 16 vCPUs (AMD EPYC).", "r²SCAN relaxation in a fixed cell, 2 runs (2×2×2 k-mesh, 5 steps): 24 s (95 atoms) and 46 s (96 atoms) on 16 vCPUs (AMD EPYC).", "r²SCAN single point, 4 runs (95 atoms): from 15 s (2×2×2 k-mesh) to 38 s (3×3×3 k-mesh) on 16 vCPUs (AMD EPYC), summing to 1.8 min.", "r²SCAN single point, 2 runs (8 atoms): 4 s (96 k-points) and 5 s (324 k-points) on 4 vCPUs (AMD EPYC 9R45).", "Together these used 64 vCPU-minutes.", "Its runs, timed or not, include those on the perfect crystal, but not any shared ones behind its element's energy."]}}